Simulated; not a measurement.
{"formula": "RaPdPoO6", "space_group": "P312", "property": "band gap", "method": {"name": "HSE06, without phonons or spin–orbit coupling, but for the values that name the coupling", "program": "dft", "known_error": "We have no test on such crystals, and in our tests on nine compounds of Pd, Pt or Ir without moments, none an oxide, fluoride or chloride, HSE06 missed the measured gap by 0.3 eV on average, either way."}, "notes": ["If this gap lies between the filled and the empty d levels of Pd, excitations within that shell can absorb light far below it.", "HSE06's band edges were sought on its k-mesh, at points where the ground state's bands lie at or near their edges, and where its own levels pointed to a narrower gap. So a place that symmetry doesn't fix is usually taken from those bands, and is only rough.", "The change that spin–orbit coupling makes to the gap is from HSE06 made self-consistent with it.", "Coordinates of k are in the reciprocal axes of the conventional cell.", "The remaining notes are on the crystal's structure and ground state.", "Nearly all the compounds of Po and Ra from which the hull is built are copies of like elements' compounds, so a missing competing phase is likelier than usual."], "values": {"band_gap_eV": 2.97, "gap_type": "indirect", "valence_top_at": "K", "conduction_bottom_at": "Γ", "least_direct_gap_eV": 3.08, "least_direct_gap_at": "near k = (0.33, 0.33, 0.07)", "band_gap_with_spin_orbit_eV": 2.95, "least_direct_gap_with_spin_orbit_eV": 3.01}, "structure": {"cell": {"a": 5.367, "c": 6.031}, "sites": [["Ra", "1a", 0, 0, 0], ["Pd", "1d", "1/3", "2/3", 0.5], ["Po", "1f", "2/3", "1/3", 0.5], ["O", "6l", 0.0098, 0.3801, 0.6881]], "relaxed_in": "r²SCAN", "starting_structure": "a guess, made by putting other elements into another crystal's structure, with its cell estimated from like compounds, by learned potentials and a fit to DFT's volumes"}, "ground_state": {"method": "r²SCAN", "program": "dft", "energy_above_hull_meV_per_atom": 5, "band_gap_eV": 1.83, "band_gap_with_spin_orbit_eV": 1.8, "magnetic_order": "none"}, "run_times": {"this_property": ["HSE06 single point with band energies, 2 runs (9 atoms): 46 s (3×3×3 k-mesh, bands at 2 k-points) and 68 s (81 k-points, bands at 6 k-points) on 16 vCPUs (Intel Xeon).", "HSE06+SOC single point with band energies (9 atoms, 3×3×3 k-mesh, bands at 2 k-points): 2.0 min on 32 vCPUs (Intel Xeon).", "Together these used 96 vCPU-minutes."]}}